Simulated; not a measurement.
{"formula": "SrWO4", "space_group": "P4/nbm", "property": "point defect", "of": {"defect": "O vacancy"}, "method": {"name": "HSE06 supercell at one k-point, with the atoms held where r²SCAN left them after a search in PBEsol, and corrected for its size", "program": "VASP 6.6.1, with our DFT code for the band gap and the permittivities, and pydefect 0.10.1 for the correction", "known_error": "Seven anion vacancies' levels were 0.5 eV from measured ones on average."}, "notes": ["Charges from +2 to −2 were calculated, in a supercell of 48 atoms whose images lie 9.7 Å apart. There, at one mean-value k-point, away from Γ, VASP relaxed nine defect structures with PBEsol, and then, with r²SCAN, the best at each charge that the defect held. A relaxation stops, often at its first step in the second functional, once it is predicted to gain under 4 meV more in the first or 8 meV in the second, and that gain is counted. One that runs out of steps may have up to 50 meV left. The size correction (after Kumagai and Oba) uses a static permittivity of 8.8 to 9.4 by axis.", "Only the nearest neighbours are listed, so longer bonds may be left out.", "The remaining notes are on the crystal's structure and ground state.", "In a wide-gap oxide of Ti, V, Nb, Ta, Mo or W, the gap in r²SCAN is typically 0 to 15% below the measured edge of absorption, by our tests."], "caution": "Some of these results are doubtful; see the notes after them.", "values": {"host_band_gap_eV": 5.34, "stable_charges": [2, 1, 0, -1], "transition_levels": [{"charges": "+2/+1", "above_valence_band_eV": 2.92, "below_conduction_band_eV": 2.42}, {"charges": "+1/0", "above_valence_band_eV": 3.55, "below_conduction_band_eV": 1.78}, {"charges": "0/-1", "above_valence_band_eV": 5.29, "below_conduction_band_eV": 0.05}]}, "structure": {"origin_choice": 2, "cell": {"a": 5.864, "c": 5.079}, "sites": [["Sr", "2a", 0.25, 0.25, 0], ["W", "2d", 0.75, 0.25, 0.5], ["O", "8m", 0.0825, 0.9175, 0.2777]], "relaxed_in": "r²SCAN", "starting_structure": "a guess, made by putting other elements into another crystal's structure, and relaxing or resizing it with learned potentials"}, "ground_state": {"method": "r²SCAN", "program": "our DFT code", "energy_above_hull_meV_per_atom": 46, "magnetic_order": "none"}, "notes_on_the_results": {"notes": ["VASP then ran HSE06 on four of the defect's structures and on the perfect cell, with the atoms held. Those are the states that were stable in r²SCAN or might become so, and the hybrid hasn't tested any other charge. The valence-band top is the perfect cell's highest level, moved by r²SCAN's step from its k-point to the true top, and the gap of 5.3 eV is HSE06's by our DFT code. These values leave out spin–orbit coupling, which narrows the ground state's gap by 0.03 eV.", "As the Fermi level rises through the gap, the defect's charge goes from +2 to +1, then 0, then −1. (+2/+1) lies 2.92 eV above the valence-band top and 2.42 eV below the conduction-band bottom. (+1/0) lies 3.55 eV above the valence-band top and 1.78 eV below the conduction-band bottom. (0/−1) lies 5.29 eV above the valence-band top and 0.05 eV below the conduction-band bottom.", "Counting from the valence-band top, the study from r²SCAN's energies, in the same gap, has (+2/+1) at 2.83 eV; (+1/0) at 3.56 eV; (0/−1) at 5.19 eV.", "At a charge of +2, one O atom nearby moves 1.2 Å, to lie between two empty sites, and then has 2 W at 1.92 Å, while one other O atom moves 0.6 Å towards the site. At a charge of +1, with one unpaired electron and 80% of the atoms' spin on one W, its nearest W (at first 1.79 Å away) moves by under 0.05 Å on average. At a charge of 0, its nearest W (at first 1.79 Å away) moves about 0.1 Å outwards. At a charge of −1, with one unpaired electron and 81% of the atoms' spin on one W, its nearest W (at first 1.79 Å away) moves about 0.1 Å outwards.", "The level (0/−1) lies so near the conduction-band bottom that the charge −1 may not be stable. In the study in r²SCAN, the last electron at a charge of −1 is bound hardly more deeply, if at all, than one that traps itself in the perfect crystal, which gains 0.61 eV with its self-interaction avoided. So it may belong or pass to the host, and that charge may not be stable. In such a compound of W, HSE06's gap may be too wide as well as too narrow, and the levels' depths err with it.", "The remaining notes are on the crystal's structure and ground state.", "The crystal's relaxation began in space group P2/c with 12 atoms in the primitive cell, and ended within 0.03 Å of the higher symmetry of space group P4/nbm.", "The crystal lies 46 meV per atom above another structure of this formula, one from the Materials Project in space group I4_1/a."]}, "run_times": {"this_property": ["Our DFT code, r²SCAN single point (12 atoms, 48 k-points): 6 s on 4 vCPUs (AMD EPYC).", "Our DFT code, HSE06 single point with band energies (12 atoms, 36 k-points, bands at 1 k-point): 20 s on 16 vCPUs (AMD EPYC).", "Our DFT code, r²SCAN single point with band energies (12 atoms, 108 k-points, bands at 4 k-points): 7 s on 4 vCPUs (AMD EPYC).", "Our DFT code, r²SCAN DFPT Γ-point phonons, permittivity and Born charges with their ground state (12 atoms, 48 k-points, further k-points of its own for the field's response): 15 s on 16 vCPUs (AMD EPYC).", "pydefect, finite-size charge corrections, 13 runs: 2 to 3 s each on 4 vCPUs (AMD EPYC), summing to 36 s.", "Its runs, timed or not, include those on the perfect crystal, and the semilocal search for the defect's structures."]}}